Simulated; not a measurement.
{"formula": "In2Te5", "space_group": "Cc", "property": "quasiparticle band gap", "method": {"name": "G₀W₀ from r²SCAN, without phonons or spin–orbit coupling, but for the values that name the coupling", "program": "dft", "known_error": "In our tests on 16 semiconductors with heavy atoms, none an oxide, G₀W₀ from r²SCAN missed the measured band gap by 0.2 eV on average without spin–orbit coupling, and by 0.13 with it."}, "notes": ["For the gap with spin–orbit coupling, each band edge is moved as the coupling moves it in r²SCAN.", "The DFT code gives the quasiparticle levels, and our own scripts extrapolate them in plane waves and k-points and interpolate them onto a denser mesh of k-points.", "Coordinates of k are in the reciprocal axes of the conventional cell."], "values": {"band_gap_eV": 1.36, "gap_type": "indirect", "valence_top_at": "near k = (0.22, 0.04, 0.07)", "conduction_bottom_at": "near k = (0.01, 0, 0.32)", "least_direct_gap_eV": 1.67, "least_direct_gap_at": "near k = (0.02, 0.08, 0.2)", "numerical_error_eV": 0.07, "quasiparticle_weight_at_valence_top": 0.74, "quasiparticle_weight_at_conduction_bottom": 0.78, "gap_between_the_same_states_in_r²SCAN_eV": 1.06, "gap_between_the_same_states_with_bare_exchange_eV": 5.6, "band_gap_with_spin_orbit_eV": 1.26, "conduction_bottom_with_spin_orbit_at": "near k = (0.01, 0, 0.25)", "least_direct_gap_with_spin_orbit_eV": 1.47}, "structure": {"cell": {"a": 4.333, "b": 16.617, "c": 13.64, "beta": 91.17}, "sites": [["In", "4a", 0, 0.0026, 0], ["In", "4a", 0.0111, 0.3845, 0.1692], ["Te", "4a", 0.0116, 0.0102, 0.7115], ["Te", "4a", 0.024, 0.3065, 0.5897], ["Te", "4a", 0.4674, 0.3408, 0.4366], ["Te", "4a", 0.4879, 0.2701, 0.7404], ["Te", "4a", 0.4957, 0.1026, 0.458]], "relaxed_in": "r²SCAN+rVV10", "starting_structure": "a calculated one from the Materials Project"}, "ground_state": {"method": "r²SCAN+rVV10", "program": "dft", "energy_above_hull_meV_per_atom": 0, "band_gap_eV": 1.05, "band_gap_with_spin_orbit_eV": 0.96, "magnetic_order": "none"}, "notes_on_the_results": {"notes": ["G₀W₀ starts from r²SCAN without rVV10, whose gap on this structure is 1.06 eV.", "On 12 k-points, with the screening and the empty bands cut off at 100 eV, G₀W₀'s gap is an unconverged 1.37 eV. Extrapolating the mesh, from 5 and 12 points, changes that by −0.03 eV. Extrapolating the basis, by runs with harder PAW files and cutoffs of up to 260 eV on a coarser mesh, and by a remainder that is fitted to higher cutoffs in small cells, changes it by +0.02 eV. An edge lies between the mesh's points, where the correction is interpolated. The numerical error is about ±0.07 eV, mostly from the basis."]}, "run_times": {"this_property": ["G₀W₀@r²SCAN quasiparticle energies with their ground state, 3 runs (14 atoms): from 87 s (3 k-points, 1,221 bands, 100 eV screening cutoff) to 2.7 min (3 k-points, 1,321 bands, 105 eV screening cutoff) on 4 vCPUs (AMD EPYC), summing to 6.1 min.", "G₀W₀@r²SCAN quasiparticle energies with their ground state, 2 runs (14 atoms): 72 s (12 k-points, 1,221 bands, 100 eV screening cutoff) and 2.7 min (3 k-points, 2,485 bands, 165 eV screening cutoff) on 16 vCPUs (AMD EPYC).", "G₀W₀@r²SCAN quasiparticle energies with their ground state (14 atoms, 3 k-points, 4,796 bands, 260 eV screening cutoff): 6.4 min on 60 vCPUs (Intel Xeon).", "r²SCAN+rVV10 single point with band energies, 2 runs (14 atoms, 24 k-points): 22 s (bands at 4 k-points) and 24 s (bands at 5 k-points) on 4 vCPUs (AMD EPYC).", "r²SCAN single point (14 atoms, 24 k-points): 15 s on 4 vCPUs (AMD EPYC).", "r²SCAN single point (14 atoms, 96 k-points): 16 s on 16 vCPUs (AMD EPYC).", "r²SCAN single point with band energies, 3 runs (14 atoms, 24 k-points): from 15 s (bands at 51 k-points) to 18 s (bands at 67 k-points) on 16 vCPUs (AMD EPYC), summing to 50 s.", "r²SCAN single point with band energies (14 atoms, 24 k-points, bands at 4 k-points): 25 s on 4 vCPUs (AMD EPYC).", "r²SCAN+SOC single point with band energies (14 atoms, 24 k-points, with a search for the band edges over many further k-points): 40 s on 16 vCPUs (AMD EPYC).", "Together these used 8.4 vCPU-hours."]}}